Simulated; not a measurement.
{"title": "Inhibitor's displacement, on α-cristobalite SiO₂(101) with 4.9 single silanols per nm²: first SiMe₃(NMe₂) binds at O–H and loses NMe₂ as HNMe₂; and in this step WF₆ displaces the grafted silyl group, which leaves with F", "sort": "inhibitor's displacement", "process": "Steps of this sort occur in area-selective deposition. These molecules and this surface are one of many combinations that were calculated for comparison, and need not be a working process.", "equation": "O–SiMe₃* + WF₆ → O–WF₅* + SiMe₃F", "notation": "A star marks what is bound to the surface. The atoms before a grafted atom count the surface's hydrogens that its ligands have taken, and it may be bonded to more. Me is methyl and NMe₂ is dimethylamido.", "surface": "α-cristobalite SiO₂(101) with 4.9 single silanols per nm², carrying the product of O–H* + SiMe₃(NMe₂) → O–SiMe₃* + HNMe₂. Its Si atom is bonded to one O of the face's own", "molecules": ["SiMe₃(NMe₂), (dimethylamino)trimethylsilane (DMATMS)", "WF₆, tungsten hexafluoride"], "series": [{"series": "on several surfaces: first SiMe₃(NMe₂) binds at X–H and loses NMe₂ as HNMe₂; and in this step WF₆ displaces the grafted silyl group, which leaves with F", "what_changes": "the surface", "here": "α-cristobalite SiO₂(101) with 4.9 single silanols per nm²"}], "method": {"slab": "The slab was cut from the bulk crystal, with two sheets of tetrahedra. Its lowest layers are held at the bulk's places, and their cut bonds are capped with H. Its top was annealed with the learned potential PET-MAD-S 1.6, and r²SCAN+rVV10 then chose among several forms. The cell has r²SCAN+rVV10's own lattice constants. For this record DFT relaxed all but the 40 held atoms of the slab's 124 (Si₃₃C₃H₂₄O₆₄), in a periodic cell of 12.86 by 12.86 Å at 99° (1.63 nm²) that is 27.5 Å high.", "dft": "Plane-wave PAW DFT in our DFT code, with a cutoff of 570 eV (around which the plane waves fade out), the Γ point alone, Gaussian smearing of 0.01 eV and a dipole correction. Each gas is one molecule in a box, at the same cutoff. Structures were converged on r²SCAN+rVV10's own forces, to 0.03 eV/Å unless a doubt says otherwise, by our optimiser, in which a learned potential only chooses the next point. Each energy is then a single point with a search for lower electronic states, magnetic ones included. The values in HSE06-D3(BJ), rev-vdW-DF2, RPBE and ωB97M-V are such single points on r²SCAN+rVV10's structures, and not those methods' own minima or saddles. RPBE has no dispersion term, so can put a state that dispersion binds, as it does a large adsorbed molecule, far too high.", "search": "Paths were searched with the potential PET-MAD (PET-MAD-S 1.6, learned from r²SCAN without spin), with D3(BJ) added. From 2 choices of reacting atoms it relaxed 224 poses with the bonds half made, tried to climb from 32 of them to saddles, and drove the bonds from 20 other starts, and found 10 paths, repeats included. A second learned potential made 184 further searches for saddles and relaxed 200 poses of the adsorbed gas. The path that is given began as the second potential's proposal. 5 of the lowest paths were then tried in DFT. The record gives one that runs downhill from the gas if there is one, and otherwise the lowest, preferring those without side reactions. Each saddle has a negative curvature in DFT, and was followed down on both sides. A lower path, or another reaction altogether, may exist. Any barrier between the gas and the path's start wasn't searched for in DFT.", "zero_point_terms": "They are harmonic, from the vibrations of 13 atoms at and around the reacting bonds, with all the others held. Each is for r²SCAN+rVV10's own states, and needn't suit a method whose value is between others. None is given for a value whose free molecule isn't wholly among those atoms.", "warnings": "The optimiser's points go through the program's interface for dynamics, which can warn of a trajectory's energy whenever the search jumps to an unrelated structure. A real change of electronic state at a given structure shows against its single point, and is then listed as a doubt."}, "known_errors": ["This sort of step hasn't been checked against measurements. Where 17 of our saddles' energies from the gas were set against experiments, mostly for small molecules on silicon and metals, r²SCAN+rVV10 was off by 0.38 eV on average (70% of their mean size), and too low in 16. On the same structures the error was 0.30 eV (55%) in rev-vdW-DF2, 0.28 eV (51%) in RPBE.", "In 97 random steps of this kind, searched with one potential, a second search with twice the tries found a path more than 0.1 eV lower, or one with no barrier, in 16, where barriers averaged 0.9 eV. Three slower ones hadn't ended, and neither search can find a mechanism that wasn't among its routes.", "On our structures, mostly of non-metals, VASP's single points repeated 133 of r²SCAN+rVV10's barriers to 0.008 eV on average (1% of their mean size), and 159 reaction energies to 0.012 eV (1%). A finer k-mesh moved such values by under 0.01 eV on average (under 1%), and by 0.17 eV at most.", "Energies are electronic ones, extrapolated to no smearing, with no zero-point, thermal or entropy terms and no spin–orbit coupling. They hold for this slab and coverage, and the slab's size wasn't varied for this case."], "doubts": ["Some of these results are doubtful; see the notes after them."], "reacting_bonds": {"site_and_mechanism": "across the silyl group's Si–O bond", "bonds_to_form": ["W125–O98", "Si112–F127"], "bonds_to_break": ["Si112–O98"], "bonds_free_to_break_or_stay": ["W125–F127"]}, "outcome": "One saddle was found on the path.", "values": [{"quantity": "barrier", "definition": "The energy of the saddle less that of the adsorbed complex. The path itself starts 0.47 eV above the latter, and no barrier between those two was calculated.", "eV": {"r²SCAN+rVV10": 1.63, "HSE06-D3(BJ)": 2.0, "rev-vdW-DF2": 1.98, "RPBE": 3.21, "ωB97M-V": 1.64}, "agreement": "The slab's 4 methods with dispersion span 0.37 eV, or 23% of r²SCAN+rVV10's value.", "zero_point_term_to_add_eV": {"r²SCAN+rVV10": 0.03}}, {"quantity": "saddle's energy from the gas", "definition": "The energy of the saddle less that of the reactants apart. It's negative where the saddle lies below the gas's level.", "eV": {"r²SCAN+rVV10": 1.2, "HSE06-D3(BJ)": 1.56, "rev-vdW-DF2": 1.68, "RPBE": 3.5, "ωB97M-V": 1.24}, "agreement": "The slab's 4 methods with dispersion agree on the sign, and span 0.48 eV, or 40% of r²SCAN+rVV10's value. RPBE, without dispersion, has the same sign as r²SCAN+rVV10.", "zero_point_term_to_add_eV": {"r²SCAN+rVV10": 0.04}}, {"quantity": "reverse barrier", "definition": "The energy of the saddle less that of the path's end.", "eV": {"r²SCAN+rVV10": 2.0, "HSE06-D3(BJ)": 2.39, "rev-vdW-DF2": 2.29, "RPBE": 3.49, "ωB97M-V": 1.99}, "agreement": "The slab's 4 methods with dispersion span 0.40 eV, or 20% of r²SCAN+rVV10's value.", "zero_point_term_to_add_eV": {"r²SCAN+rVV10": 0.02}}, {"quantity": "largest rise", "definition": "Each method's own largest rise from one state to a later one, between the reactants and the products, among the states that it calculated. In r²SCAN+rVV10 it's from the adsorbed complex to the saddle.", "eV": {"r²SCAN+rVV10": 1.63, "HSE06-D3(BJ)": 2.0, "rev-vdW-DF2": 1.98, "RPBE": 3.5, "ωB97M-V": 1.64}, "agreement": "The slab's 4 methods with dispersion span 0.37 eV, or 23% of r²SCAN+rVV10's value.", "zero_point_term_to_add_eV": {"r²SCAN+rVV10": 0.03}}, {"quantity": "adsorption energy", "definition": "The energy of the adsorbed complex less that of the reactants apart. It's negative where the gas binds, before it reacts. Only places near the reacting sites were searched.", "eV": {"r²SCAN+rVV10": -0.43, "HSE06-D3(BJ)": -0.45, "rev-vdW-DF2": -0.3, "RPBE": 0.29, "ωB97M-V": -0.4}, "agreement": "The slab's 4 methods with dispersion agree on the sign, and span 0.15 eV, or 35% of r²SCAN+rVV10's value. RPBE, without dispersion, has the opposite sign to r²SCAN+rVV10.", "zero_point_term_to_add_eV": {"r²SCAN+rVV10": 0.01}}, {"quantity": "reaction energy", "definition": "The energy of the products apart less that of the reactants apart. It's negative where the step releases energy. The surface after was relaxed from this path's end, and may not be in its lowest form.", "eV": {"r²SCAN+rVV10": -0.25, "HSE06-D3(BJ)": -0.29, "rev-vdW-DF2": -0.19, "RPBE": -0.4, "ωB97M-V": -0.21}, "agreement": "The slab's 4 methods with dispersion agree on the sign, and span 0.10 eV, or 40% of r²SCAN+rVV10's value. RPBE, without dispersion, has the same sign as r²SCAN+rVV10."}, {"quantity": "reaction energy before anything leaves", "definition": "The energy of the path's end less that of the reactants apart.", "eV": {"r²SCAN+rVV10": -0.79, "HSE06-D3(BJ)": -0.84, "rev-vdW-DF2": -0.61, "RPBE": 0.01, "ωB97M-V": -0.76}, "agreement": "The slab's 4 methods with dispersion agree on the sign, and span 0.23 eV, or 29% of r²SCAN+rVV10's value.", "zero_point_term_to_add_eV": {"r²SCAN+rVV10": 0.02}}, {"quantity": "desorption energy of what leaves", "definition": "The energy of the products apart less that of the path's end. It includes the surface's relaxation afterwards, and no barrier to it was searched for.", "eV": {"r²SCAN+rVV10": 0.54, "HSE06-D3(BJ)": 0.54, "rev-vdW-DF2": 0.42, "RPBE": -0.41, "ωB97M-V": 0.55}, "agreement": "The slab's 4 methods with dispersion agree on the sign, and span 0.13 eV, or 24% of r²SCAN+rVV10's value. RPBE, without dispersion, has the opposite sign to r²SCAN+rVV10."}], "rate_constants": {"about": "log₁₀ of rates in s⁻¹ over one saddle at one site, by harmonic transition-state theory. Each takes its method's energies, and r²SCAN+rVV10's quantum vibrations of the atoms that the zero-point terms cover, with those under 50 cm⁻¹ raised to that. The spread is that of the methods with dispersion. It isn't the whole error, since tunnelling, other paths, anharmonic motion and the other atoms' entropy are left out. None is given where a barrier is too low for the theory, or from a molecule that the method binds by under 3kT. They haven't been checked against measurements, and aren't rates of growth or etching.", "tables": [{"of": "From the gas over the saddle. It's for a free site and an ideal gas at 1 Torr, and holds while adsorbed molecules mostly desorb again. None is given where they would mostly fill the site.", "rates": [{"celsius": 100, "log10_per_second": {"r²SCAN+rVV10": -18.1, "HSE06-D3(BJ)": -22.8, "rev-vdW-DF2": -24.5, "RPBE": -49.1, "ωB97M-V": -18.5}, "spread_in_decades": 6.4}, {"celsius": 200, "log10_per_second": {"r²SCAN+rVV10": -14.5, "HSE06-D3(BJ)": -18.2, "rev-vdW-DF2": -19.5, "RPBE": -38.9, "ωB97M-V": -14.8}, "spread_in_decades": 5.0}, {"celsius": 300, "log10_per_second": {"r²SCAN+rVV10": -12.1, "HSE06-D3(BJ)": -15.2, "rev-vdW-DF2": -16.3, "RPBE": -32.3, "ωB97M-V": -12.4}, "spread_in_decades": 4.2}, {"celsius": 400, "log10_per_second": {"r²SCAN+rVV10": -10.4, "HSE06-D3(BJ)": -13.0, "rev-vdW-DF2": -13.9, "RPBE": -27.6, "ωB97M-V": -10.6}, "spread_in_decades": 3.5}]}, {"of": "From the adsorbed complex over the saddle. The molecule can desorb instead, so this doesn't rank gases by how readily they react.", "rates": [{"celsius": 100, "log10_per_second": {"r²SCAN+rVV10": -12.3, "HSE06-D3(BJ)": -17.4, "rev-vdW-DF2": -17.0, "RPBE": null, "ωB97M-V": -12.5}, "spread_in_decades": 5.1}, {"celsius": 200, "log10_per_second": {"r²SCAN+rVV10": -7.7, "HSE06-D3(BJ)": -11.7, "rev-vdW-DF2": -11.4, "RPBE": null, "ωB97M-V": -7.8}, "spread_in_decades": 4.0}, {"celsius": 300, "log10_per_second": {"r²SCAN+rVV10": -4.7, "HSE06-D3(BJ)": -8.0, "rev-vdW-DF2": -7.7, "RPBE": null, "ωB97M-V": -4.8}, "spread_in_decades": 3.3}, {"celsius": 400, "log10_per_second": {"r²SCAN+rVV10": -2.6, "HSE06-D3(BJ)": -5.4, "rev-vdW-DF2": -5.2, "RPBE": null, "ωB97M-V": -2.7}, "spread_in_decades": 2.8}]}, {"of": "Backwards from the path's end over the saddle. The molecule can desorb instead, so this doesn't rank gases by how readily they react.", "rates": [{"celsius": 100, "log10_per_second": {"r²SCAN+rVV10": -16.3, "HSE06-D3(BJ)": -21.6, "rev-vdW-DF2": -20.2, "RPBE": null, "ωB97M-V": -16.2}, "spread_in_decades": 5.4}, {"celsius": 200, "log10_per_second": {"r²SCAN+rVV10": -10.6, "HSE06-D3(BJ)": -14.8, "rev-vdW-DF2": -13.7, "RPBE": null, "ωB97M-V": -10.6}, "spread_in_decades": 4.2}, {"celsius": 300, "log10_per_second": {"r²SCAN+rVV10": -6.9, "HSE06-D3(BJ)": -10.4, "rev-vdW-DF2": -9.5, "RPBE": null, "ωB97M-V": -6.9}, "spread_in_decades": 3.5}, {"celsius": 400, "log10_per_second": {"r²SCAN+rVV10": -4.3, "HSE06-D3(BJ)": -7.3, "rev-vdW-DF2": -6.5, "RPBE": null, "ωB97M-V": -4.3}, "spread_in_decades": 3.0}]}]}, "notes": ["A separate search over sites and conformers found no product of this equation alone that lies more than 0.05 eV below this path's."], "states": {"about": "All of these are r²SCAN+rVV10's, unless a key names another method. An atom's number is its place in the cell, and a bonded neighbour is any atom within about 1.3 times the sum of the covalent radii, which at a saddle can be a mere contact. Energies count from the surface before the step, with any arriving gas far away. An imaginary wavenumber is from DFT's curvature along a direction that the optimiser's model gave, so its size is a lower limit. A slab's gap and edges are those of the whole thin slab at its k-points, surface states and underside included, so they aren't the material's own. Where a molecule has no bound empty level, its LUMO is a state of its box. The dipole is the whole cell's, and is positive where its positive end is on top.", "in_order": [{"state": "the surface before the step", "is": "a minimum", "lengths_Å": {"Si112–O98": 1.67}, "bonded_neighbours_Å": {"O98": "Si74 1.60, Si112 1.67", "Si112": "O98 1.67, C121 1.86, C117 1.86, C113 1.86"}, "bader_charges_e": {"O98": -1.69, "Si112": 3.05}, "gap_eV": {"r²SCAN+rVV10": 5.97, "HSE06-D3(BJ)": 6.82}, "band_edges_from_the_vacuum_eV": {"r²SCAN+rVV10": {"highest_filled": -7.32, "lowest_empty": -1.35}, "HSE06-D3(BJ)": {"highest_filled": -7.99, "lowest_empty": -1.17}}, "dipole_e_Å": 0.13}, {"state": "the arriving gas", "is": "a molecule of WF₆", "lengths_Å": {"W125–F127": 1.84}, "bonded_neighbours_Å": {"W125": "F131 1.84, F130 1.84, F129 1.84, F126 1.84, F127 1.84, F128 1.84", "F127": "W125 1.84"}, "bader_charges_e": {"W125": 3.51, "F127": -0.58}, "homo_lumo_gap_eV": {"r²SCAN+rVV10": 5.94, "HSE06-D3(BJ)": 7.39}}, {"state": "the adsorbed complex", "is": "a minimum off the path, the lowest that was found with the gas whole, which may lie at another site", "energy_eV": -0.43, "lengths_Å": {"W125–F127": 1.84, "F127–H109": 2.3, "F127–Si81": 3.28}, "bonded_neighbours_Å": {"Si81": "O85 1.62, O78 1.62, O104 1.62, O57 1.62", "H109": "O105 0.96", "W125": "F129 1.83, F131 1.84, F126 1.84, F128 1.84, F130 1.84, F127 1.84", "F127": "W125 1.84"}, "bader_charges_e": {"Si81": 3.35, "H109": 0.62, "W125": 3.5, "F127": -0.61, "sum over the atoms from the gas": -0.03}, "gap_eV": {"r²SCAN+rVV10": 2.19, "HSE06-D3(BJ)": 3.12}, "dipole_e_Å": 0.12}, {"state": "the path's start", "is": "a minimum", "energy_eV": 0.04, "lengths_Å": {"W125–O98": 4.19, "Si112–F127": 4.82, "Si112–O98": 1.68, "W125–F127": 1.84}, "other_bonds_since_the_reactants": "O105–W125 formed"}, {"state": "the saddle", "is": "a saddle", "energy_eV": 1.2, "lengths_Å": {"W125–O98": 2.1, "Si112–F127": 2.0, "Si112–O98": 2.06, "W125–F127": 2.01}, "angles_deg": {"Si112–O98–W125": 103, "F127–W125–O98": 67, "O98–Si112–F127": 68, "W125–F127–Si112": 108}, "imaginary_wavenumber_per_cm": 129, "bonded_neighbours_Å": {"O98": "Si74 1.67, Si112 2.06, W125 2.10", "Si112": "C121 1.86, C117 1.86, C113 1.87, F127 2.00, O98 2.06", "W125": "F128 1.84, F131 1.85, F129 1.86, F130 1.87, F126 1.89, F127 2.01, O98 2.10", "F127": "Si112 2.00, W125 2.01"}, "bader_charges_e": {"O98": -1.49, "Si112": 2.98, "W125": 3.45, "F127": -0.73}, "gap_eV": {"r²SCAN+rVV10": 2.39, "HSE06-D3(BJ)": 3.32}, "dipole_e_Å": 0.04}, {"state": "the path's end", "is": "a minimum", "energy_eV": -0.79, "lengths_Å": {"W125–O98": 1.83, "Si112–F127": 1.64, "Si112–O98": 4.72, "W125–F127": 3.76}, "bonded_neighbours_Å": {"O98": "Si74 1.67, W125 1.83", "Si112": "F127 1.64, C121 1.85, C117 1.85, C113 1.86", "W125": "O98 1.83, F129 1.84, F131 1.84, F126 1.86, F128 1.86, F130 1.87", "F127": "Si112 1.64"}, "bader_charges_e": {"O98": -1.3, "Si112": 3.05, "W125": 3.46, "F127": -0.88}, "gap_eV": {"r²SCAN+rVV10": 2.59, "HSE06-D3(BJ)": 3.55}, "dipole_e_Å": 0.07}, {"state": "the surface after the step", "is": "a minimum", "lengths_Å": {"W125–O98": 1.83}, "bonded_neighbours_Å": {"O98": "Si74 1.66, W125 1.83", "W125": "O98 1.83, F129 1.84, F131 1.85, F126 1.85, F128 1.85, F130 1.88"}, "bader_charges_e": {"O98": -1.31, "W125": 3.46}, "gap_eV": {"r²SCAN+rVV10": 3.04, "HSE06-D3(BJ)": 4.25}, "band_edges_from_the_vacuum_eV": {"r²SCAN+rVV10": {"highest_filled": -8.26, "lowest_empty": -5.22}, "HSE06-D3(BJ)": {"highest_filled": -9.18, "lowest_empty": -4.94}}, "dipole_e_Å": -0.23}, {"state": "the leaving gas", "is": "a molecule of SiC₃H₉F", "lengths_Å": {"Si112–F127": 1.61}, "bonded_neighbours_Å": {"Si112": "F127 1.61, C121 1.86, C117 1.86, C113 1.86", "F127": "Si112 1.61"}, "bader_charges_e": {"Si112": 3.06, "F127": -0.88}, "homo_lumo_gap_eV": {"r²SCAN+rVV10": 7.3, "HSE06-D3(BJ)": 7.62}}]}, "structures": {"about": "Positions in Å of the reacting groups and the atoms that hold them, with the vacuum along +z. The slab is periodic in its plane, so two bonded atoms may be printed a cell apart. The minima and saddles are r²SCAN+rVV10's.", "the path's start": "Si74 1.25 10.48 12.51; O98 1.22 10.77 14.10; O105 1.54 15.29 14.43; Si112 0.95 9.75 15.40; C113 0.68 10.74 16.95; H114 1.54 11.32 17.27; H115 -0.19 11.41 16.86; H116 0.44 10.04 17.75; C117 -0.58 8.75 15.09; H118 -0.60 7.86 15.73; H119 -0.65 8.40 14.05; H120 -1.48 9.33 15.29; C121 2.47 8.69 15.63; H122 2.62 7.99 14.81; H123 2.38 8.10 16.55; H124 3.36 9.32 15.73; W125 0.33 14.38 16.01; F126 -0.71 15.84 15.51; F127 0.28 13.89 17.79; F128 0.04 13.46 14.42; F129 -1.40 13.66 16.25; F130 1.87 13.35 16.01; F131 1.34 15.76 16.78", "the saddle": "Si74 1.20 10.56 12.58; O98 1.08 10.88 14.21; O105 1.40 15.07 14.40; Si112 1.08 9.49 15.73; C113 0.66 9.26 17.55; H114 1.45 9.60 18.22; H115 -0.26 9.76 17.82; H116 0.51 8.19 17.71; C117 -0.37 8.64 14.93; H118 -0.39 7.61 15.31; H119 -0.39 8.61 13.85; H120 -1.29 9.12 15.27; C121 2.79 8.83 15.41; H122 2.76 7.83 14.97; H123 3.35 8.78 16.34; H124 3.32 9.49 14.72; W125 0.81 12.69 15.24; F126 -0.61 13.91 15.53; F127 1.70 11.29 16.36; F128 0.29 13.05 13.50; F129 -0.58 11.62 15.86; F130 2.59 12.85 14.68; F131 1.43 13.62 16.71", "the path's end": "Si74 1.24 10.54 12.34; O98 1.33 11.03 13.93; O105 1.02 14.93 14.25; Si112 2.67 7.08 16.15; C113 3.98 7.58 17.37; H114 4.96 7.58 16.90; H115 3.79 8.57 17.78; H116 4.01 6.87 18.20; C117 0.96 7.18 16.86; H118 0.81 6.36 17.57; H119 0.20 7.06 16.08; H120 0.78 8.12 17.38; C121 3.03 5.44 15.38; H122 2.90 4.63 16.10; H123 4.05 5.40 15.00; H124 2.35 5.25 14.54; W125 0.98 11.42 15.68; F126 0.52 11.86 17.42; F127 2.75 8.19 14.94; F128 -0.40 12.56 15.18; F129 -0.17 9.99 15.80; F130 2.16 12.88 15.67; F131 2.37 10.43 16.37"}, "notes_on_the_results": {"doubts": ["The path's start lies 0.47 eV above the adsorbed complex. No path up to it was converged, so a higher saddle may lie there. Or a much easier way may start from that complex."]}, "run_times": ["search for the lowest product with the learned potential PET-MAD and D3(BJ), 2 runs (131 to 134 atoms): 555 to 604 s each on 16 vCPUs (AMD EPYC).", "first guesses at the step's saddles with the learned potential PET-MAD and D3(BJ), 2 runs (131 to 134 atoms): 273 to 637 s each on 16 vCPUs (AMD EPYC, Intel Xeon).", "relaxations with a learned potential, and not DFT, 3 runs (117 to 131 atoms): 25 to 52 s each on one shared H100.", "checks of the proposed structures with the learned potential PET-MAD and D3(BJ), 3 runs (131 to 134 atoms): 56 to 260 s each on 8 vCPUs (AMD EPYC, Intel Xeon).", "r²SCAN+rVV10 relaxation in our DFT code, with the learned potential PET-MAD choosing the steps, 16 runs (112 to 131 atoms): 32 to 386 s each on 16 vCPUs (AMD EPYC, Intel Xeon).", "r²SCAN+rVV10 single point in our DFT code, with a search for lower electronic states, 19 runs (112 to 131 atoms): 43 to 525 s each on 16 vCPUs (AMD EPYC, Intel Xeon).", "r²SCAN+rVV10 relaxation of a molecule in our DFT code, with the learned potential PET-MAD choosing the steps, 3 runs (7 to 22 atoms): 19 to 52 s each on 8 vCPUs (AMD EPYC, Intel Xeon).", "r²SCAN+rVV10 single point of a molecule in our DFT code, with a search for lower electronic states, 3 runs (7 to 22 atoms): 31 to 52 s each on 8 vCPUs (AMD EPYC).", "search for the step's paths with the learned potential PET-MAD and D3(BJ) (131 atoms): 4,482 s on 16 vCPUs (AMD EPYC).", "searches for saddles and their ends with a learned potential, and not DFT, 3 runs (131 atoms): 55 to 458 s each on one shared H100.", "turning groups about their bonds, with no energies: 2 s on 4 vCPUs (Intel Xeon).", "r²SCAN+rVV10 search for saddles and their ends in our DFT code, with the learned potential PET-MAD choosing the steps (131 atoms): 1,381 s on 16 vCPUs (AMD EPYC).", "rev-vdW-DF2 single point of a molecule in our DFT code, with a search for lower electronic states, 2 runs (7 to 14 atoms): 14 to 121 s each on 8 vCPUs (AMD EPYC, Intel Xeon).", "RPBE single point of a molecule in our DFT code, with a search for lower electronic states, 2 runs (7 to 14 atoms): 11 to 49 s each on 8 vCPUs (AMD EPYC, Intel Xeon).", "HSE06-D3(BJ) single point of a molecule in our DFT code, with a search for lower electronic states (7 atoms): 12 s on one H200.", "ωB97M-V single point of a molecule in our DFT code, with a search for lower electronic states (7 atoms): 14 s on one H200.", "HSE06-D3(BJ) single point of a molecule in our DFT code, with a search for lower electronic states (14 atoms): 104 s on 8 vCPUs (Intel Xeon).", "ωB97M-V single point of a molecule in our DFT code, with a search for lower electronic states (14 atoms): 389 s on 8 vCPUs (Intel Xeon).", "rev-vdW-DF2 single point in our DFT code, with a search for lower electronic states (124 atoms): 83 s on 16 vCPUs (Intel Xeon).", "RPBE single point in our DFT code, with a search for lower electronic states (124 atoms): 215 s on 16 vCPUs (Intel Xeon).", "HSE06-D3(BJ) single point in our DFT code, with a search for lower electronic states (124 atoms): 531 s on 16 vCPUs (Intel Xeon).", "ωB97M-V single point in our DFT code, with a search for lower electronic states (124 atoms): 1,548 s on 16 vCPUs (Intel Xeon).", "rev-vdW-DF2 single points on 4 structures in our DFT code, with a search for lower electronic states (131 atoms): 274 s on 16 vCPUs (AMD EPYC).", "RPBE single points on 4 structures in our DFT code, with a search for lower electronic states (131 atoms): 158 s on 16 vCPUs (AMD EPYC).", "HSE06-D3(BJ) single points on 4 structures in our DFT code, with a search for lower electronic states (131 atoms): 3,289 s on 16 vCPUs (Intel Xeon).", "ωB97M-V single points on 4 structures in our DFT code, with a search for lower electronic states (131 atoms): 6,429 s on 16 vCPUs (Intel Xeon).", "r²SCAN+rVV10 force constants by finite differences in our DFT code, 5 runs (117 to 131 atoms): 350 to 2,132 s each on 16 vCPUs (AMD EPYC, Intel Xeon).", "r²SCAN+rVV10 force constants by finite differences in our DFT code, 2 runs (7 to 14 atoms): 131 to 680 s each on 8 vCPUs (AMD EPYC, Intel Xeon)."]}